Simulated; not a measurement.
{"formula": "Ca3F7", "space_group": "C2/m", "property": "lattice thermal conductivity", "of": {"temperature_K": 300}, "method": {"name": "the phonons' Boltzmann equation with three-phonon, four-phonon and isotope scattering but none by spins, and wave-like tunnelling between branches, on forces from r²SCAN", "program": "The DFT code, phono3py 4.13 and FourPhonon 1.3, with our own scripts for the force constants", "known_error": "In our tests near 300 K, some in PBEsol, crystals that were too anharmonic for this method or had imaginary modes came out at 0.3 to 4 times the measured value."}, "notes": ["The forces are those of the ferromagnetic state that was calculated, at 0 K. Heat that the spins carry is left out, and so is their scattering of phonons. That scattering would lower the lattice's part, above all where the spins are disordered. In our test at 300 K, MnF₂, MnO and MnTe, and NiO and Fe₂O₃ with a U, came out at 0.7 to 1.4 times their measured conductivities, but Cr₂O₃ at 3.4 times.", "An element's sites are numbered in the order in which the structure lists them.", "Wavevectors q are in the reciprocal axes of the conventional cell.", "The remaining notes are on the crystal's structure and ground state.", "Where the moments lie on non-metals, the gap in r²SCAN can be far narrower than a hybrid functional's.", "r²SCAN can choose the wrong magnetic order, or give one to a crystal that really has none."], "caution": "Some of these results are doubtful; see the notes after them.", "values": {"conductivity_W_per_m_K": null}, "structure": {"cell": {"a": 6.686, "b": 3.834, "c": 9.963, "beta": 94.35}, "sites": [["Ca", "2a", 0, 0, 0], ["Ca", "4i", 0.3668, 0, 0.3184], ["F", "2c", 0, 0, 0.5], ["F", "4i", 0.0279, 0, 0.234], ["F", "4i", 0.2883, 0, 0.6073], ["F", "4i", 0.3423, 0, 0.081]], "relaxed_in": "r²SCAN", "starting_structure": "a calculated one from the Alexandria database"}, "ground_state": {"method": "r²SCAN", "program": "dft", "energy_above_hull_meV_per_atom": 70, "magnetic_order": "ferromagnetic", "kind_of_order_is_decided_in_this_method": false}, "notes_on_the_results": {"notes": ["Those differ slightly, which adds to the error of any difference between the runs, and can by itself fail a check.", "The conductivity isn't settled, since at 300 K the calculated widths of its phonons are on average 12.6% of their frequencies, and we trust this perturbation theory only up to 8%. Without four-phonon scattering, whose calculated rates are unsure once they are so high, the mean width would be 8.0%. The fitted force constants give no imaginary phonon.", "The solution itself came to 2.08 W/(m K), as a mean over directions. That and the figures below may be far off, and count as no values. In our tests, crystals that were too anharmonic mostly came out at 0.4 to 0.9 times their measured conductivities, but CuI at 4 times. The force constants were fitted to the forces in 142 randomly displaced supercells, with Born charges found by perturbation theory with PBEsol, on the crystal as relaxed in that.", "By direction, the solution came to 2.44 W/(m K) along a, 2.12 along b and 1.66 along c.", "The heat capacity is 2.88 MJ/(m³ K). In displacements as large as classical thermal motion's, the cubic forces are 24% of the harmonic ones. The strongest bonds set that figure, which says little of a loosely held atom. Over all the modes, most of which carry little heat, the phonons' widths are on average 12.6% of their frequencies, and would be 8.0% without four-phonon scattering. Four-phonon collisions make 18% of the scattering of those that carry the heat.", "Half of the heat is carried by phonons below 70 cm⁻¹, and nine tenths below 236, in a spectrum that reaches 463. Half is carried by free paths of over 5.1 nm, in modes that hold 1.1% of the heat capacity. Half is carried by phonons that are faster than 3.1 km/s, and half by those that live longer than 1.5 ps. These medians follow whichever modes still carry the heat, so more scattering can raise them.", "By frequency, in steps of 50 cm⁻¹ from zero, the shares of the heat are 32, 31, 14, 9, 6 and 5%, with 4% above 300. By branch, counted from the lowest at each wavevector, the first 6 carry 19, 24, 18, 7, 5 and 3%, and the other 24 together 23%.", "These are the 8 modes with the largest shares of the heat on this mesh of 910 wavevectors, each with its number of equivalent wavevectors, its frequency, speed and lifetime, and their joint share: branch 1 at q = (0, 1/13, 0), ×2, 22 cm⁻¹, 3.3 km/s, 24 ps, 2.7%; branch 3 at q = (0, 1/13, 0), ×2, 43 cm⁻¹, 6.3 km/s, 5.7 ps, 2.4%; branch 2 at q = (1/7, 0, 0), ×2, 25 cm⁻¹, 3.5 km/s, 15 ps, 2.1%; branch 2 at q = (0, 1/13, 0), ×2, 26 cm⁻¹, 3.8 km/s, 13 ps, 2.0%; branch 1 at q = (1/7, 1/13, 0), ×4, 31 cm⁻¹, 3.1 km/s, 9.8 ps, 1.8%; branch 3 at q = (1/7, 1/13, 0), ×4, 63 cm⁻¹, 6.0 km/s, 2.6 ps, 1.7%; branch 3 at q = (0, 0, 1/5), ×2, 34 cm⁻¹, 5.6 km/s, 5.1 ps, 1.7%; branch 3 at q = (1/7, 0, 0), ×2, 46 cm⁻¹, 6.4 km/s, 3.5 ps, 1.6%. The modes nearest Γ also stand for the longer waves that the mesh misses, so their shares, and those of the lowest frequencies, depend on the mesh. The four-phonon rates are sampled at random, so the lifetime and share of a mode that is scattered mostly that way can be far off.", "It would be 17% higher without four-phonon scattering, the same with one isotope of each element, and the same by relaxation times, which treat every collision as resisting the flow. Tunnelling between modes gives 41% of it, or 0.86 W/(m K), which is left out of the shares of the heat above. Our own correction for the longest sound waves, which phono3py's mesh samples poorly, gives 7% of the conductivity. In grains of 100 nm, whose walls scatter every phonon, it is 1.94 W/(m K), or 93% as much. That includes 0.86 W/(m K) of tunnelling, which was calculated again with the walls' scattering added to the modes' widths. Of the heat in those grains, tunnelling aside, half is carried below 82 cm⁻¹ and nine tenths below 246, and the lowest three branches carry 57%. With tunnelling, the conductivity within such a grain is 2.28 W/(m K) along a, 1.95 along b and 1.57 along c. Tunnelling isn't calculated again for the mean values without four-phonon scattering and with one isotope of each element, but is held at 0.86 W/(m K).", "By the fitted force constants, the lowest optical mode at Γ is 98 cm⁻¹, with 60% of its kinetic energy on Ca (60% on Ca2) and 40% on F (24% on F3 and 14% on F2); and the lowest mode of the waves that double the cell, at q = (0, 0, 1/2), is 45 cm⁻¹, with 53% of its kinetic energy on Ca (33% on Ca2 and 20% on Ca1) and 47% on F (18% on F4 and 15% on F3). A mode can be low because its atoms are heavy, so these shares needn't show which atom is held most loosely.", "At 300 K its phonons are strongly damped. Heat then also shifts their frequencies, which is left out, and can change the value by a third or more.", "A separate calculation of its harmonic spectrum, by frozen waves, found no imaginary mode at its own wavevectors.", "The remaining notes are on the crystal's structure and ground state.", "The magnetic order is undecided, since the lowest states are too close to rank with confidence."]}, "run_times": {"this_property": ["Drawing of randomly displaced supercells: 2 s on 4 vCPUs (AMD EPYC).", "r²SCAN single point, 145 runs (spin-polarised): from 6 s (30 atoms, 18 k-points) to 70 s (50 atoms, 36 k-points) on 16 vCPUs, summing to 38 min.", "r²SCAN single point (50 atoms, 12 k-points, spin-polarised): 61 s on 16 vCPUs (AMD EPYC).", "PBEsol single point, 2 runs (10 atoms, spin-polarised): 8 s (72 k-points) and 13 s (300 k-points) on 4 vCPUs (AMD EPYC).", "PBEsol relaxation (10 atoms, 72 k-points, spin-polarised, 7 steps): 8 s on 4 vCPUs (AMD EPYC).", "PBEsol single point with band energies, 2 runs (10 atoms, 300 k-points, spin-polarised): 6 s (bands at 51 k-points) and 12 s (bands at 146 k-points) on 16 vCPUs.", "PBEsol DFPT permittivity and Born charges with their ground state (10 atoms, 192 k-points, further k-points of its own for the field's response, spin-polarised): 23 s on 16 vCPUs (AMD EPYC).", "phono3py and FourPhonon, phonon Boltzmann transport with three-phonon scattering and randomly sampled four-phonon processes, after a fit of force constants to given forces (10 atoms, 910 three-phonon q-points): 4.3 min on 16 vCPUs (Intel Xeon).", "Together these used 12 vCPU-hours."]}}